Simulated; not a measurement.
{"formula": "Ca4In3Al", "space_group": "P4/mmm", "property": "orbital make-up of the electronic states", "method": {"name": "r²SCAN, with Löwdin's projections of the states", "program": "our DFT code", "known_error": "In our tests on 61 crystals, our DFT code and VASP agreed within 0.05 eV on a centre and 1 point on a share nine times in ten, but another choice of orbitals often changes a share by 10 to 60% of itself, and typically moves a centre by 0.1 eV, or by 0.3 for an early metal's d and 0.7 for a metal's p."}, "notes": ["Our DFT code projects the states on free atoms' orbitals, made orthogonal by Löwdin's method, and our own script averages over energy, so counts and shares are approximate.", "A shell's centre is the mean energy of the middle 80% of its filled states, over all its element's atoms, and its marks are the means around their 10% and 90% points. Its count includes its share of the bonds, so a formally empty shell has one too.", "Energies are from the Fermi level, and states are counted down to −17 eV. A shell may have gaps between its marks, so its centre is a mean and needn't be a level. Weight in a distant band can pull a mark far out, and the centre too.", "Densities of states are of both spins, and are converged to about 5%, except beside narrow peaks and in dips. Those at the Fermi level are averaged over about 0.1 eV, so beside a steep edge they take in its tail.", "The rest of the states lies in shells that aren't named, such as most elements' outer s, or in no orbital, as between the atoms. Most metals' empty p shells aren't projected on, so their neighbours' counts and shares take in part of that weight.", "The empty d shell of Ca is projected on for the shares, and not for the counts.", "The d shell of Ca is wide enough to take in part of the neighbours' states, so its weight at the Fermi level can be too high.", "These states are calculated without spin–orbit coupling, which would split In 5p."], "structure": {"cell": {"a": 3.815, "c": 15.193}, "sites": [["Ca", "2g", 0, 0, 0.1267], ["Ca", "2g", 0, 0, 0.381], ["In", "1c", 0.5, 0.5, 0], ["In", "2h", 0.5, 0.5, 0.2547], ["Al", "1d", 0.5, 0.5, 0.5]], "relaxed_in": "r²SCAN", "starting_structure": "a calculated one from the Alexandria database"}, "values": {"filled_shells": {"In 5s": {"electrons_per_atom": 1.6, "centre_eV": -5.3, "lower_mark_eV": -6.7, "upper_mark_eV": -2.5}, "In 5p": {"electrons_per_atom": 2.7, "centre_eV": -1.59, "lower_mark_eV": -4.4, "upper_mark_eV": -0.4}, "Al 3p": {"electrons_per_atom": 2.7, "centre_eV": -1.49, "lower_mark_eV": -3.9, "upper_mark_eV": -0.4}}, "states_at_the_fermi_level_per_eV_per_atom": 0.41, "mean_states_per_eV_per_atom_in_ranges_from_the_fermi_level": {"−1.5 to 0 eV": 0.61, "−0.3 to 0 eV": 0.45, "0 to 0.3 eV": 0.41, "0 to 1.5 eV": 0.46}, "shares_at_the_fermi_level_percent": {"In 5p": 41, "Ca 3d": 37, "Al 3p": 14, "In 5s": 4, "the rest": 5}, "states_at_the_fermi_level_per_eV_per_atom_of_its_element": {"Ca 3d": 0.3, "In 5s": 0.04, "In 5p": 0.44, "Al 3p": 0.45}}, "ground_state": {"method": "r²SCAN", "program": "our DFT code", "energy_above_hull_meV_per_atom": 38, "magnetic_order": "none"}, "notes_on_the_results": {"notes": ["Within 1.5 eV of the Fermi level the density of states, per eV and atom and averaged over about 0.1 eV, is highest (0.99) at −1.45 eV. It stays above half of that from −1.78 to −0.43 eV, which reaches beyond those 1.5 eV. Within 1.5 eV of the Fermi level it is lowest (0.39) at +0.50 eV."]}, "run_times": {"this_property": ["Our DFT code, r²SCAN single point with density of states, 2 runs (8 atoms, 243 k-points, 1,445-point k-mesh for the density of states): 9 to 11 s each on 16 vCPUs (AMD EPYC).", "Of these, the runs added for the analysis of the shells (methods run: r²SCAN) used 2.4 vCPU-minutes.", "Of these, the runs added for the analysis of the Fermi level (methods run: r²SCAN) used 2.9 vCPU-minutes.", "A calculation may also rest on runs that weren't added for it."]}}